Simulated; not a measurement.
{"formula": "C17H20ClN", "space_group": "P2_1", "property": "band gap", "method": {"name": "HSE06, without phonons or spin–orbit coupling, but for the values that name the coupling", "program": "dft", "known_error": "In our tests on crystals of molecules or rare-gas atoms, HSE06's gap was 2 to 4.6 eV narrower than our G₀W₀'s and 3.8 narrower than one measured band gap, though 0.3 above one edge of absorption."}, "notes": ["HSE06's band edges were sought on its k-mesh, at points where the ground state's bands lie at or near their edges, and where its own levels pointed to a narrower gap. So a place that symmetry doesn't fix is usually taken from those bands, and is only rough.", "Coordinates of k are in the reciprocal axes of the conventional cell."], "structure": {"cell": {"a": 9.469, "b": 7.043, "c": 11.817, "beta": 111.99}, "sites": [["C", "2a", 0.0073, 0.0072, 0.3172], ["C", "2a", 0.0466, 0.6921, 0.4047], ["C", "2a", 0.0704, 0.1899, 0.29], ["C", "2a", 0.0911, 0.1016, 0.0984], ["C", "2a", 0.104, 0.8558, 0.3722], ["C", "2a", 0.1084, 0.1767, 0.618], ["C", "2a", 0.1475, 0.4898, 0.7066], ["C", "2a", 0.1948, 1, 0.0481], ["C", "2a", 0.2055, 0.3258, 0.6744], ["C", "2a", 0.2109, 0.057, 0.9408], ["C", "2a", 0.2702, 0.3237, 0.2345], ["C", "2a", 0.2762, 0.8419, 0.1105], ["C", "2a", 0.3076, 0.9581, 0.897], ["C", "2a", 0.3726, 0.7438, 0.0672], ["C", "2a", 0.3895, 0.8026, 0.9605], ["C", "2a", 0.4108, 0.312, 0.352], ["C", "2a", 0.4839, 0.6508, 0.6469], ["H", "2a", 0.0002, 0.005, 0.0981], ["H", "2a", 0.0236, 0.7874, 0.7597], ["H", "2a", 0.0348, 0.2224, 0.0397], ["H", "2a", 0.1222, 0.5762, 0.4494], ["H", "2a", 0.1357, 0.2589, 0.3771], ["H", "2a", 0.1526, 0.0487, 0.5924], ["H", "2a", 0.1479, 0.1789, 0.8904], ["H", "2a", 0.2096, 0.4586, 0.2305], ["H", "2a", 0.2249, 0.8692, 0.3908], ["H", "2a", 0.2227, 0.6065, 0.7507], ["H", "2a", 0.2639, 0.7974, 0.1942], ["H", "2a", 0.3077, 0.3224, 0.1574], ["H", "2a", 0.3268, 0.3142, 0.695], ["H", "2a", 0.3189, 0.0039, 0.8132], ["H", "2a", 0.3793, 0.3061, 0.4318], ["H", "2a", 0.3827, 0.6504, 0.5632], ["H", "2a", 0.4352, 0.6219, 0.1168], ["H", "2a", 0.4667, 0.7263, 0.9282], ["H", "2a", 0.4492, 0.6615, 0.725], ["H", "2a", 0.4552, 0.0169, 0.3462], ["N", "2a", 0.1728, 0.16, 0.2252], ["Cl", "2a", 0.5137, 0.5362, 0.3694]], "relaxed_in": "r²SCAN+rVV10", "starting_structure": "a measured one from the Crystallography Open Database"}, "values": {"band_gap_eV": 4.78, "gap_type": "direct", "valence_top_at": "near k = (0.5, 0.25, 0)", "conduction_bottom_at": "near k = (0.5, 0.25, 0)", "least_direct_gap_eV": 4.78, "band_gap_with_spin_orbit_eV": 4.78}, "ground_state": {"method": "r²SCAN+rVV10", "program": "dft", "energy_above_hull_meV_per_atom": 172, "band_gap_eV": 3.76, "magnetic_order": "none"}, "notes_on_the_results": {"notes": ["The valence bands are as high at the zone-boundary point k = (0.5, 0, 0), to within 0.01 eV.", "Spin–orbit coupling doesn't change the gap in r²SCAN on this structure, and so is taken not to change HSE06's.", "The remaining notes are on the crystal's structure and ground state.", "Its volume ends 5% smaller than in the measured structure from which it began. The calculation leaves out thermal and zero-point expansion."]}, "run_times": {"this_property": ["HSE06 single point with band energies (78 atoms, 8 k-points, bands at 5 k-points): 94 s on 32 vCPUs (Intel Xeon).", "r²SCAN single point, 2 runs (78 atoms): 11 s (18 k-points) and 48 s (60 k-points) on 16 vCPUs.", "r²SCAN single point with band energies, 3 runs (78 atoms, 18 k-points): from 21 s (bands at 23 k-points) to 56 s (bands at 61 k-points) on 16 vCPUs, summing to 1.7 min.", "r²SCAN+SOC single point with band energies (78 atoms, 18 k-points, with a search for the band edges over many further k-points): 3.2 min on 16 vCPUs (AMD EPYC).", "Together these used 2.4 vCPU-hours.", "Of these, the runs added for a study of the band edges with spin–orbit coupling (methods run: r²SCAN, r²SCAN+SOC) used 94 vCPU-minutes.", "A calculation may also rest on runs that weren't added for it."]}}